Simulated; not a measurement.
{"formula": "Ti2Co2In", "space_group": "Cmmm", "property": "orbital make-up of the electronic states", "method": {"name": "r²SCAN, with Löwdin's projections of the states", "program": "our DFT code", "known_error": "In our tests on 61 crystals, our DFT code and VASP agreed within 0.05 eV on a centre and 1 point on a share nine times in ten, but another choice of orbitals often changes a share by 10 to 60% of itself, and typically moves a centre by 0.1 eV, or by 0.3 for an early metal's d and 0.7 for a metal's p."}, "notes": ["Our DFT code projects the states on free atoms' orbitals, made orthogonal by Löwdin's method, and our own script averages over energy, so counts and shares are approximate.", "A shell's centre is the mean energy of the middle 80% of its filled states, over all its element's atoms, and its marks are the means around their 10% and 90% points. Its count includes its share of the bonds, so a formally empty shell has one too.", "Energies are from the Fermi level, and states are counted down to −12 eV, or −17 for Ti 3d, In 5s and In 5p. A shell may have gaps between its marks, so its centre is a mean and needn't be a level. Weight in a distant band can pull a mark far out, and the centre too.", "Densities of states are of both spins, and are converged to about 5%, except beside narrow peaks and in dips. Those at the Fermi level are averaged over about 0.1 eV, so beside a steep edge they take in its tail.", "The rest of the states lies in shells that aren't named, such as most elements' outer s, or in no orbital, as between the atoms. Most metals' empty p shells aren't projected on, so their neighbours' counts and shares take in part of that weight.", "These states are calculated without spin–orbit coupling, which would split In 5p.", "The remaining notes are on the crystal's structure and ground state.", "r²SCAN puts the magnetic metals Cr, Fe and Co too low in energy beside many of their compounds, so one that has been made can seem unstable, most of all where that element is among its competing phases.", "r²SCAN can give a metal moments that are too large, or that the real one lacks, and can choose the wrong order."], "caution": "The crystal's structure or ground state is in some doubt; see the notes after the results.", "structure": {"cell": {"a": 3.879, "b": 13.448, "c": 2.966}, "sites": [["Ti", "4i", 0, 0.1562, 0], ["Co", "4j", 0, 0.3098, 0.5], ["In", "2c", 0.5, 0, 0.5]], "relaxed_in": "r²SCAN", "starting_structure": "a calculated one from the Alexandria database"}, "values": {"filled_shells": {"Ti 3d": {"electrons_per_atom": 2.9, "centre_eV": -2.02, "lower_mark_eV": -3.9, "upper_mark_eV": -0.4}, "Co 3d": {"electrons_per_atom": 7.9, "centre_eV": -2.05, "lower_mark_eV": -3.4, "upper_mark_eV": -0.8}, "In 5s": {"electrons_per_atom": 1.2, "centre_eV": -5.94, "lower_mark_eV": -8.3, "upper_mark_eV": -2.2}, "In 5p": {"electrons_per_atom": 2.5, "centre_eV": -2.88, "lower_mark_eV": -6.4, "upper_mark_eV": -0.6}}, "states_at_the_fermi_level_per_eV_per_atom": 0.57, "mean_states_per_eV_per_atom_in_ranges_from_the_fermi_level": {"−1.5 to 0 eV": 1.16, "−0.3 to 0 eV": 0.6, "0 to 0.3 eV": 0.53, "0 to 1.5 eV": 0.8}, "shares_at_the_fermi_level_percent": {"Ti 3d": 46, "Co 3d": 29, "In 5p": 12, "In 5s": 1, "the rest": 12}, "states_at_the_fermi_level_per_eV_per_atom_of_its_element": {"Ti 3d": 0.66, "Co 3d": 0.41, "In 5s": 0.027, "In 5p": 0.33}}, "ground_state": {"method": "r²SCAN", "program": "our DFT code", "energy_above_hull_meV_per_atom": 118, "magnetic_order": "antiferromagnetic"}, "notes_on_the_results": {"notes": ["Within 1.5 eV of the Fermi level the density of states, per eV and atom and averaged over about 0.1 eV, is highest (1.64) at −1.05 eV. Within 1.5 eV of the Fermi level it is lowest (0.43) at +0.60 eV.", "The remaining notes are on the crystal's structure and ground state.", "Another structure of this formula, one built by analogy with a form of Ti₂Ni₂In, in space group P4/mbm, lies 23 meV per atom below the crystal."]}, "run_times": {"this_property": ["Our DFT code, r²SCAN single point with density of states (10 atoms, 324 k-points, 1,870-point k-mesh for the density of states, spin-polarised): 44 s on 16 vCPUs (Intel Xeon)."]}}